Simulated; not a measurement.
{"formula": "Mg3(BO3)2", "space_group": "Pnnm", "property": "relaxed structure and ground state", "method": {"name": "r²SCANh", "program": "dft", "in_general": "The crystal is relaxed with density functional theory in a plane-wave PAW code, using r²SCANh, a hybrid of r²SCAN with a tenth of exact exchange, with spin. DFT starts from a learned potential's guess (PET-MAD or PET-OMat) where that lies near the starting structure, and from the starting structure too where the guess goes far. A few collinear magnetic orders are tried wherever a moment survives, and the relaxation keeps the starting symmetry unless such an order lowers it. All this is at 0 K, for perfectly ordered crystals, without zero-point energy, spin–orbit coupling, a Hubbard U or long-range dispersion forces. Here r²SCAN relaxes each crystal first and searches its magnetic orders. r²SCANh then relaxes it again on a coarser k-mesh, and its energy is corrected to the usual mesh by the change that r²SCAN shows between the two. That leaves an error of about 2 meV per atom in an insulator, and up to 20 in a metal. Where both functionals give a crystal no moments and a gap of over 0.15 eV, and r²SCAN shows that the coarser mesh displaces its structure, that is corrected in the same way."}, "values": {"volume_Å3_per_atom": 9.2, "density_g_per_cm3": 3.13, "formation_energy_eV_per_atom": -2.904, "band_gap_eV": 7.18, "least_direct_gap_eV": 7.52, "magnetic_order": "none"}, "structure": {"cell": {"a": 4.488, "b": 5.376, "c": 8.388}, "sites": [["Mg", "2a", 0, 0, 0], ["Mg", "4f", 0, 0.5, 0.1866], ["B", "4g", 0.4538, 0.2557, 0], ["O", "4g", 0.2509, 0.679, 0], ["O", "8h", 0.2019, 0.7044, 0.3609]], "relaxed_in": "r²SCANh", "starting_structure": "a measured one from the Crystallography Open Database", "before_relaxation": {"space_group": "Pnnm", "cell": {"a": 4.497, "b": 5.398, "c": 8.416}, "sites": [["Mg", "2a", 0, 0, 0], ["Mg", "4f", 0, 0.5, 0.1872], ["B", "4g", 0.4547, 0.2546, 0], ["O", "4g", 0.2502, 0.6778, 0], ["O", "8h", 0.2029, 0.7045, 0.3613]]}}, "measured": ["Measured at an unlisted temperature: a = 4.497 Å, b = 5.398 Å and c = 8.416 Å (Zeitschrift für Kristallographie 166, 129, 1984; COD 9011448). The relaxed volume is 0.9% smaller. In the measured cell, the relaxed fractional coordinates put every atom within 0.01 Å of its measured place."], "notes_on_the_results": {"notes": ["Relaxed Mg₃(BO₃)₂: space group Pnnm, 22 atoms in the primitive cell, 9.20 Å³ per atom, 3.13 g/cm³", "Neighbours: Mg1 has 6 O (2 at 2.06 and 4 at 2.09 Å) [MgO₆ octahedron, angles 68 to 112°]. Mg2 has 6 O (2 at 2.04, 2 at 2.12 and 2 at 2.15 Å) [MgO₆ octahedron, angles 82 to 105°]. B has 3 O (1 at 1.37 and 2 at 1.39 Å). O1 has 1 B at 1.37 Å and 3 Mg (1 at 2.06 and 2 at 2.15 Å). O2 has 1 B at 1.39 Å and 3 Mg (1 at 2.04, 1 at 2.09 and 1 at 2.12 Å). The shortest Mg–Mg distance is 3.11 Å.", "Formation energy: −2.904 eV per atom, from hcp Mg (space group P6_3/mmc), α-rhombohedral B (space group R-3m) and O₂ molecules.", "Magnetism: no moments.", "r²SCAN had relaxed the crystal to 9.27 Å³ per atom.", "Band gap (r²SCANh): 7.18 eV, indirect, from a point near k = (0.43, 0, 0) to Γ. The least direct gap is 7.52 eV, at Γ. On this structure r²SCAN's gap is 6.25 eV, and its least direct gap is 6.58 eV. Here k is in the reciprocal axes of the conventional cell."]}, "run_times": {"this_calculation": ["The learned potential PET-MAD, first guess at the structure, which DFT may not use (22 atoms): 10 s on 4 vCPUs (Intel Xeon).", "r²SCAN single point, 4 runs (22 atoms): from 5 s (18 k-points) to 15 s (180 k-points) on 4 vCPUs, summing to 40 s.", "r²SCAN relaxation (22 atoms, 48 k-points, 6 steps): 8 s on 4 vCPUs (AMD EPYC 9R45).", "r²SCANh relaxation (22 atoms, 18 k-points, 5 steps): 34 s on 16 vCPUs (Intel Xeon).", "r²SCAN single point with band energies (22 atoms, 48 k-points, bands at 86 k-points): 6 s on 16 vCPUs (AMD EPYC).", "r²SCAN single point with band energies (22 atoms, 48 k-points, bands at 16 k-points): 10 s on 4 vCPUs (AMD EPYC).", "r²SCANh single point with band energies (22 atoms, 32 k-points, bands at 1 k-point): 14 s on 16 vCPUs (AMD EPYC).", "Together these used 19 vCPU-minutes."]}}